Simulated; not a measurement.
{"material": "amorphous In₅₀Hf₂₄Zn₁₄Sn₁₂ oxide", "nominal_atomic_percent": {"Hf": 9.2, "In": 19.16, "O": 61.69, "Sn": 4.6, "Zn": 5.36}, "how_its_cells_were_made": "The learned potential PET-MAD-S 1.6 cooled 6 melts of about 100 atoms (starting temperature 3700 to 4500 K) at 82 to 290 K/ps, with its pressure corrected to DFT's, to 45% of their starting temperature, and then to 300 K in a few ps. VASP, in r²SCAN+rVV10 without spin, then relaxed each glass's atoms and volume at 0 K. Springs kept the hot anions from pairing. So fast a quench leaves more disorder than a real glass has, and the composition may really crystallise or unmix.", "cell": "Number 6 of 6. One cell's values scatter about the glass's.", "atoms_in_the_cell": {"Hf": 9, "In": 20, "O": 63, "Sn": 5, "Zn": 5}, "structure": {"method": "A learned potential's quench, last relaxed in r²SCAN+rVV10 by our DFT code.", "cubic_cell_side_angstrom": 10.969, "positions_angstrom": {"Hf": [[10.59, 1.97, 3.62], [0.14, 4.43, 1.42], [0.05, 7.25, 5.06], [7.79, 7.67, 5.1], [9.97, 9.93, 3.12], [2.25, 4.33, 9.67], [8.99, 4.02, 9.92], [5.53, 8.65, 8.06], [3.78, 7.01, 5.1]], "In": [[7.94, 9.24, 10.7], [10.91, 10.05, 8.9], [4.79, 10.8, 5.24], [3.03, 6.47, 1.37], [9.08, 4.54, 5.05], [7.72, 3.59, 2.06], [6.88, 2.24, 5.27], [5.08, 2.97, 10.72], [5.91, 5.5, 7.09], [7.37, 0.79, 8.78], [9.13, 0.06, 6.24], [8.6, 7.21, 8.02], [8.41, 6.97, 1.98], [1.91, 1.16, 0.67], [7.05, 0.37, 1.9], [4.14, 9.48, 0.1], [1.63, 4.73, 6.74], [2.2, 10.0, 3.07], [10.91, 6.84, 10.14], [5.19, 8.29, 2.55]], "O": [[2.69, 10.93, 4.83], [1.69, 9.85, 7.48], [9.15, 2.37, 5.15], [6.15, 2.26, 1.42], [4.72, 1.96, 5.5], [4.14, 6.43, 3.13], [0.24, 3.78, 10.46], [7.11, 8.4, 6.83], [9.63, 5.63, 8.93], [9.86, 3.89, 3.09], [9.88, 5.93, 0.89], [9.5, 8.35, 9.56], [8.95, 10.45, 8.25], [1.89, 7.45, 5.92], [8.04, 5.87, 6.35], [2.97, 8.63, 1.74], [3.03, 4.98, 5.25], [4.2, 7.22, 7.08], [0.49, 8.64, 3.62], [5.45, 1.76, 9.05], [0.19, 0.77, 10.32], [4.33, 8.87, 4.39], [2.93, 2.77, 10.74], [3.85, 8.45, 9.24], [8.89, 2.44, 8.84], [7.02, 7.85, 3.3], [5.92, 9.77, 1.25], [6.74, 5.41, 1.81], [1.18, 3.42, 8.19], [4.63, 10.16, 7.17], [1.14, 8.44, 9.62], [2.85, 1.46, 7.43], [9.28, 6.65, 3.98], [10.77, 0.25, 4.81], [7.56, 7.26, 0.1], [9.85, 7.95, 6.41], [0.04, 5.27, 5.55], [6.38, 6.67, 8.77], [1.13, 2.74, 2.25], [6.11, 0.69, 3.76], [4.82, 7.4, 0.61], [8.66, 9.57, 4.64], [4.31, 4.96, 10.78], [6.3, 3.52, 6.97], [3.39, 0.51, 2.06], [7.01, 4.25, 10.29], [5.75, 6.35, 5.17], [0.52, 0.18, 2.28], [8.01, 0.39, 10.93], [7.14, 3.92, 4.05], [3.76, 4.25, 8.09], [3.01, 10.95, 10.29], [9.25, 3.1, 0.78], [9.05, 0.9, 2.58], [1.69, 6.08, 8.41], [1.56, 5.74, 0.15], [10.92, 0.85, 7.35], [9.06, 9.05, 1.61], [7.16, 0.69, 6.61], [1.53, 5.35, 2.72], [1.27, 2.58, 4.92], [4.17, 3.59, 2.99], [6.35, 9.81, 9.43]], "Sn": [[6.06, 6.02, 10.77], [4.55, 2.56, 7.4], [2.38, 3.82, 3.71], [1.48, 0.74, 6.13], [2.34, 7.94, 8.0]], "Zn": [[5.57, 5.06, 3.48], [9.68, 1.16, 0.52], [10.9, 2.13, 8.81], [3.25, 10.84, 8.45], [4.63, 1.74, 2.82]]}}, "density": {"method": "The volume that VASP's r²SCAN+rVV10 gave after the learned potential's quench.", "known_error": "It was 4% from the measured density (root mean square) in 45 oxide glasses and dense films.", "g_per_cm3": 7.34}, "thermal_conductivity": {"method": "Calculated by the harmonic theory of Allen and Feldman, in r²SCAN+rVV10 without spin, by our plane-wave PAW DFT code. That relaxed the cell's atoms again at its volume, to 0.003 eV/Å, and found its force constants by perturbation theory, at 500 eV and Γ. They were interpolated to 4×4×4 wavevectors, with the long-ranged forces of the Born charges. A mode's diffusivity sums its couplings to the others by the heat flux, and we gave that sum's delta function a Gaussian's standard deviation of 0.97 meV, which is four spacings of the lower half of the modes. The modes have Bose–Einstein statistics, and the structure is frozen at every temperature. Anharmonicity, the long free paths of sound waves, any electrons' heat and a film's interfaces are left out.", "known_error": "It usually reads low, and it failed its check on films. For about 55 bulk oxide glasses at room temperature, it gave a median 0.8 of the measured value, and 0.65 to 1.1 for eight in ten. About a quarter of those were measured as diffusivities, which we multiplied by our own heat capacities. For 19 oxide and nitride films the median was 0.8 too, but that range was 0.5 to 1.6, and it predicted the changes between one laboratory's films no better than assuming none. In–Zn and In–Ga–Zn oxides read 0.45 to 0.75, and no oxide of Hf or Zr could be checked. Other temperatures are nearly unchecked, and the cold values can be much lower still, as Si₃N₄'s was at 100 K.", "at_300_k_w_per_m_k": 0.8, "along_x_y_and_z_at_300_k_w_per_m_k": [0.799, 0.763, 0.838], "by_temperature_w_per_m_k": {"100 K": 0.441, "150 K": 0.582, "200 K": 0.682, "250 K": 0.751, "300 K": 0.8, "400 K": 0.859, "500 K": 0.891, "600 K": 0.91}}, "dielectric_response": {"method": "Perturbation theory in r²SCAN+rVV10 by our DFT code, on a shifted 2×2×2 mesh, with the ions' part from the harmonic modes at Γ. One soft mode can dominate that part in a cell.", "known_error": "These weren't themselves checked against measurements. In 356 oxide cells both constants were a median 2% above those of a method in VASP, whose static constant erred by about 25% against measured oxides. That one was 1.6 to 1.8 times too high for five of nine films with much La or Zr, and only 0.4 to 0.6 of the four highest measured constants, those of Nb₂O₅, SrTa₂O₆, LaLuO₃ and a bismuth borate.", "electronic_dielectric_constant": 4.32, "static_dielectric_constant": 18.6, "mean_born_charges_e": {"Hf": 4.75, "In": 3.35, "O": -2.24, "Sn": 4.04, "Zn": 2.18}}, "notes_on_the_results": {"remarks": ["2 of the 6 melts showed Bragg peaks at first, and ended amorphous only when cooled again, faster."]}, "run_times": ["r²SCAN+rVV10 relaxation, perturbation theory with a field and Allen–Feldman sums in our DFT code (102 atoms): 879 s on 16 vCPUs (AMD EPYC)."]}